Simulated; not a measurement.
{"formula": "Y3C2Sb", "space_group": "P6_3/mmc", "property": "electric field gradients and quadrupole couplings", "method": {"name": "r²SCAN", "program": "dft", "known_error": "In our tests on 74 crystals, none a known magnet or with a U, 83 quadrupole couplings lay typically 10% from the measured ones, but small ones can be far off, and in four salts with nearly degenerate d orbitals Fe's Mössbauer splittings were mostly 1.6 to 3 times too large."}, "notes": ["The gradients are for atoms at rest. Vzz is the tensor's principal value of largest size. A coupling is the size of eQVzz/h, for the isotope's tabulated quadrupole moment Q (Stone, IAEA, INDC(NDS)-0833, 2021). A site's number counts its element's sites in the structure's order.", "Spin–orbit coupling is left out, which can move the gradients at and beside Sb. In our tests it moved some heavy elements' by next to nothing, and Bi's in Bi₂Se₃ by over half.", "The gradients are those of the magnetic state, whose order, uneven filling of the orbitals or slight distortion can give a site a gradient or an asymmetry that the structure's symmetry forbids. Where it makes a site's atoms differ, the largest is given. An NQR line leaves out the hyperfine field of that order, which would split it."], "caution": "Some of these results are doubtful; see the notes after them.", "structure": {"cell": {"a": 3.618, "c": 21.595}, "sites": [["Y", "2a", 0, 0, 0], ["Y", "4f", "1/3", "2/3", 0.1292], ["C", "4f", "1/3", "2/3", 0.5729], ["Sb", "2b", 0, 0, 0.25]], "relaxed_in": "r²SCAN", "starting_structure": "a calculated one from the Open Quantum Materials Database"}, "values": {"sites": {"Y1": {"Vzz_1e21_V_per_m2": -3.42, "asymmetry": 0.0}, "Y2": {"Vzz_1e21_V_per_m2": 3.81, "asymmetry": 0.0}, "C": {"Vzz_1e21_V_per_m2": -0.15, "asymmetry": 0.0}, "Sb": {"Vzz_1e21_V_per_m2": -45.0, "asymmetry": 0.0, "Vzz_axis": "along c", "isotope": "121Sb", "quadrupole_coupling_size_MHz": 591, "highest_NQR_line_MHz": 177}}}, "ground_state": {"method": "r²SCAN", "program": "dft", "energy_above_hull_meV_per_atom": 178, "magnetic_order": "ferromagnetic", "kind_of_order_is_decided_in_this_method": false}, "notes_on_the_results": {"notes": ["By Löwdin's projections, Sb's p orbital along the axis of Vzz holds 1.46 electrons, and the two across it 1.04 each on average. These counts move charge from anions to cations, so they compare only between sites with like neighbours, and to about 0.03 electron. In our tests such counts followed large changes of a gradient, but not always those of about 10%.", "At Y1, Y2 and C, a coarser mesh of k-points may change the gradient by up to a quarter, or by 0.04 × 10²¹ V/m² where it is small.", "The remaining notes are on the crystal's structure and ground state.", "The magnetic order is undecided, since a rougher run with opposed spins, which are slight within the atomic spheres, ended near or below parallel spins and wasn't followed up. DFT often gives a metal weak moments that the real one lacks, so this one's may not be real."]}, "run_times": {"this_property": ["r²SCAN single point with electric field gradients, 2 runs (12 atoms, spin-polarised): 24 s (588 k-points) and 90 s (900 k-points) on 16 vCPUs (Intel Xeon).", "r²SCAN single point (12 atoms, 588 k-points, spin-polarised): 32 s on 16 vCPUs (Intel Xeon).", "Together these used 39 vCPU-minutes."]}}